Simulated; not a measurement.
{"material": "Pd₂Ga on 3C-SiC(110)", "family": "contacts to silicon carbide", "design": {"semiconductor": "3C-SiC", "face": "(110)", "contact": "Pd2Ga"}, "name": "Pd₂Ga on 3C-SiC(110)", "semiconductor": "3C-SiC", "semiconductor_face": "(110)", "contact": "Pd2Ga", "contact_structure": "relaxed from COD 8102983", "contact_space_group": "Pnma", "spin": "none, so any magnetic order is left out", "terminating_element": null, "segregated_element": null, "method": "Periodic cells of alternating semiconductor and contact, each with two interfaces and its own orientation of the contact, which takes the strain. The learned potential PET-MAD chose each cell's endings and arrangement. Our DFT code then relaxed all but the semiconductor's middle in r²SCAN (PAW, 480 eV). A barrier joins r²SCAN's Fermi level to the bulk's HSE06 band edges through the electrostatic potential in that middle, with spin–orbit coupling in the valence edge. It and the interface energy are means of the cell's two interfaces. The interface energy is against the bulk semiconductor and the strained contact, whose strain energy is the learned potential's, at the chemical potentials given, which are in the middle of any range that is left free, and against the pure element for any added atoms. That with no reservoir has each cell at the potentials that favour it least, of those that the two crystals allow. A relaxation has settled once its forces are under 0.12 eV/Å and the next step promises under 0.03 eV, or once they are under 0.35 eV/Å and two steps have gained under 0.03 eV.", "check_against_measurements": {"summary": "This method failed its comparison with measurements on such contacts. Against 8 published barriers of cleanly laid or reacted contacts on bare 6H-SiC, it was 0.39 eV off (root mean square), and 0.18 eV too high on average. Seven more, on oxygen-covered 3C-SiC, were 0.71 eV too low. Over all 15, the difference between two contacts was 0.51 eV off, which is worse than the 0.41 eV of predicting none, and had the right sign in only 12 of 23 pairs that differ by 0.2 eV or more. Most compounds, and interface energies, are unchecked. The calculated gaps are 0.11 to 0.14 eV under the measured ones in Hara's thesis (Kyoto University). So these values are this method's, and aren't known to be a real contact's.", "properties": {}}, "notes": ["every interface is clean and at 0 K; the search lets the outer 3 to 4 Å of each crystal mix, which for a reactive metal can take up most or all of the contact, as that may be only 11 Å thick", "the search is short and can miss the lowest arrangement, and the barriers have no image lowering or band bending", "the k-mesh is shifted to leave out the zone's centre, so states at a band's very edge aren't sampled; a negative barrier means that the Fermi level lies in the band, and its size is rough", "VASP supplied the band edges' small steps from the k-mesh to the true extrema, and the spin–orbit shift"], "electron_barrier_eV": 0.69, "hole_barrier_eV": 1.53, "hse06_band_gap_eV": 2.22, "interface_energy_J_per_m2": 2.01, "interface_energy_with_no_reservoir_J_per_m2": 2.16, "values_are": "means over the cells", "cells_without_a_result": 0, "barrier_standard_error_eV": 0.19, "barrier_standard_error_is": "from the 0.27 eV by which such a contact's cells usually scatter", "chemical_potentials_against_the_elements_eV": {"Si": -0.36, "C": -0.36, "Pd": -0.49, "Ga": -0.98}, "cells": [{"contact_face": "(010)", "contact_strains_percent": [-3.3, -3.8], "area_angstrom2": 40.2, "formula": "C35Ga14Pd28Si36", "electron_barrier_eV": 0.73, "hole_barrier_eV": 1.49, "interface_energy_J_per_m2": 2.1, "k_mesh": [6, 4, 1], "largest_force_eV_per_angstrom": 0.087, "relaxation_settled": true, "thickest_mixed_layer_angstrom": 0.0, "contact_atoms": 42, "contact_atoms_over_3.6_angstrom_from_the_semiconductors": 30, "structure_from_the_learned_potential": {"lattice_angstrom": [[3.079, 4.354, 0.0], [-6.157, 4.354, 0.0], [-1.596, 2.161, 33.962]], "species": ["Pd", "Ga", "Ga", "Pd", "Pd", "Pd", "Pd", "Pd", "Pd", "Pd", "Ga", "Ga", "Si", "Si", "C", "C", "Si", "C", "Si", "C", "C", "C", "Si", "Si", "Si", "C", "Si", "C", "Si", "C", "Si", "C", "Si", "C", "Si", "C", "Si", "C", "Si", "C", "Si", "C", "Si", "C", "Si", "C", "Si", "C", "Si", "C", "Si", "C", "Si", "C", "Si", "C", "Si", "C", "Si", "C", "Si", "C", "Si", "C", "Si", "C", "Si", "C", "Si", "C", "Si", "C", "C", "Si", "C", "Si", "Si", "C", "C", "C", "Si", "Si", "Si", "Pd", "Ga", "Ga", "Pd", "Pd", "Pd", "Pd", "Pd", "Pd", "Ga", "Ga", "Pd", "Pd", "Pd", "Ga", "Ga", "Pd", "Pd", "Ga", "Pd", "Pd", "Pd", "Pd", "Ga", "Pd", "Pd", "Ga", "Ga", "Pd", "Pd"], "cartesian_positions_angstrom": [[-2.898, 5.838, -12.979], [-0.4, 5.189, -12.777], [-0.088, 1.75, -12.679], [1.596, 3.694, -12.712], [-4.845, 3.936, -12.65], [-2.211, 3.123, -12.713], [-4.506, 5.95, -10.729], [-1.541, 6.154, -10.701], [-1.748, 1.313, -10.631], [-0.322, 3.597, -10.563], [-3.074, 8.306, -10.319], [-2.935, 4.025, -10.297], [1.531, 2.222, -8.443], [-1.545, 2.204, -8.425], [-0.015, 3.231, -8.443], [-3.072, 3.256, -8.406], [-1.526, 6.59, -8.387], [-3.075, 7.603, -8.403], [-0.002, 4.352, -6.966], [-4.618, 5.438, -6.935], [-1.537, 5.432, -6.926], [1.533, 5.424, -6.928], [0.0, 0.012, -6.927], [-3.078, 4.367, -6.928], [-1.537, 6.535, -5.383], [-3.078, 3.269, -5.385], [-4.619, 6.536, -5.391], [-3.077, 7.621, -5.385], [-1.54, 2.178, -5.391], [-0.002, 3.268, -5.398], [-3.079, 4.354, -3.848], [-1.539, 5.442, -3.848], [-6.157, 4.354, -3.848], [-4.618, 5.442, -3.848], [0.0, 4.354, -3.848], [-1.539, 1.088, -3.848], [-1.539, 6.531, -2.309], [-3.079, 3.265, -2.309], [-4.618, 6.531, -2.309], [-3.079, 7.619, -2.309], [-1.539, 2.177, -2.309], [0.0, 3.265, -2.309], [-3.079, 4.354, -0.77], [-1.539, 5.442, -0.77], [-6.157, 4.354, -0.77], [-4.618, 5.442, -0.77], [0.0, 4.354, -0.77], [-1.539, 1.088, -0.77], [-1.539, 6.531, 0.77], [-3.079, 3.265, 0.77], [-4.618, 6.531, 0.77], [-3.079, 7.619, 0.77], [-1.539, 2.177, 0.77], [0.0, 3.265, 0.77], [-3.079, 4.354, 2.309], [-1.539, 5.442, 2.309], [-6.157, 4.354, 2.309], [-4.618, 5.442, 2.309], [0.0, 4.354, 2.309], [-1.539, 1.088, 2.309], [-1.539, 6.531, 3.848], [-3.079, 3.265, 3.848], [-4.618, 6.531, 3.848], [-3.079, 7.619, 3.848], [-1.539, 2.177, 3.848], [0.0, 3.265, 3.848], [-3.082, 4.356, 5.39], [-1.537, 5.438, 5.413], [-6.157, 4.352, 5.376], [-4.622, 5.44, 5.38], [0.004, 4.358, 5.392], [-1.538, 1.091, 5.387], [-3.085, 7.592, 6.898], [1.536, 2.172, 6.922], [-3.062, 3.256, 6.924], [-1.54, 6.534, 6.968], [-1.532, 2.173, 6.941], [-0.009, 3.263, 6.93], [1.571, 5.397, 8.399], [-4.643, 5.411, 8.384], [-6.143, 4.342, 8.402], [0.068, 4.329, 8.466], [-3.191, 4.274, 8.492], [-1.571, 5.774, 9.271], [-4.607, 6.105, 10.294], [-1.538, 1.596, 10.378], [-3.014, 7.992, 10.639], [-3.188, 3.479, 10.696], [0.003, 3.722, 10.73], [-3.253, 5.61, 12.448], [0.003, 1.606, 12.572], [-0.066, 5.853, 12.647], [-1.551, 3.746, 12.747], [-1.751, 7.773, 12.828], [1.686, 3.712, 12.93], [-3.071, 3.46, 14.766], [-0.229, 3.617, 14.895], [-1.689, 1.306, 14.762], [-4.35, 6.418, 14.776], [-1.887, 5.888, 14.88], [-5.737, 4.327, 14.969], [-1.67, 3.887, 16.973], [0.008, 5.836, 16.959], [-3.787, 5.18, 16.944], [-0.277, 1.756, 16.998], [1.685, 3.622, 16.994], [-2.001, 7.325, 17.007], [-3.103, 3.38, 19.12], [-0.308, 3.642, 19.101], [-1.691, 1.253, 19.12], [-4.429, 6.472, 19.033], [-1.973, 5.84, 19.086], [-5.691, 4.318, 19.078]]}, "structure_relaxed_in_r2scan": {"lattice_angstrom": [[3.079, 4.354, 0.0], [-6.157, 4.354, 0.0], [-1.598, 2.165, 33.957]], "species": ["Pd", "Ga", "Ga", "Pd", "Pd", "Pd", "Pd", "Pd", "Pd", "Pd", "Ga", "Ga", "Si", "Si", "C", "C", "Si", "C", "Si", "C", "C", "C", "Si", "Si", "Si", "C", "Si", "C", "Si", "C", "Si", "C", "Si", "C", "Si", "C", "Si", "C", "Si", "C", "Si", "C", "Si", "C", "Si", "C", "Si", "C", "Si", "C", "Si", "C", "Si", "C", "Si", "C", "Si", "C", "Si", "C", "Si", "C", "Si", "C", "Si", "C", "Si", "C", "Si", "C", "Si", "C", "C", "Si", "C", "Si", "Si", "C", "C", "C", "Si", "Si", "Si", "Pd", "Ga", "Ga", "Pd", "Pd", "Pd", "Pd", "Pd", "Pd", "Ga", "Ga", "Pd", "Pd", "Pd", "Ga", "Ga", "Pd", "Pd", "Ga", "Pd", "Pd", "Pd", "Pd", "Ga", "Pd", "Pd", "Ga", "Ga", "Pd", "Pd"], "cartesian_positions_angstrom": [[-2.89, 5.826, -12.985], [-0.388, 5.222, -12.792], [-0.071, 1.716, -12.655], [1.575, 3.68, -12.691], [-4.84, 3.922, -12.584], [-2.165, 3.124, -12.688], [-4.478, 5.964, -10.715], [-1.552, 6.108, -10.696], [-1.751, 1.298, -10.633], [-0.317, 3.593, -10.492], [-3.053, 8.32, -10.299], [-2.954, 3.99, -10.288], [1.538, 2.222, -8.433], [-1.555, 2.206, -8.43], [-0.017, 3.21, -8.405], [-3.079, 3.248, -8.391], [-1.533, 6.586, -8.394], [-3.076, 7.602, -8.393], [-0.006, 4.361, -6.952], [-4.618, 5.434, -6.931], [-1.54, 5.431, -6.926], [1.534, 5.422, -6.928], [-0.002, 0.015, -6.92], [-3.08, 4.365, -6.921], [-1.538, 6.537, -5.385], [-3.079, 3.267, -5.381], [-4.62, 6.54, -5.391], [-3.078, 7.621, -5.383], [-1.54, 2.181, -5.392], [-0.002, 3.268, -5.394], [-3.079, 4.354, -3.848], [-1.539, 5.442, -3.848], [-6.157, 4.354, -3.848], [-4.618, 5.442, -3.848], [0.0, 4.354, -3.848], [-1.539, 1.088, -3.848], [-1.539, 6.531, -2.309], [-3.079, 3.265, -2.309], [-4.618, 6.531, -2.309], [-3.079, 7.619, -2.309], [-1.539, 2.177, -2.309], [0.0, 3.265, -2.309], [-3.079, 4.354, -0.77], [-1.539, 5.442, -0.77], [-6.157, 4.354, -0.77], [-4.618, 5.442, -0.77], [0.0, 4.354, -0.77], [-1.539, 1.088, -0.77], [-1.539, 6.531, 0.77], [-3.079, 3.265, 0.77], [-4.618, 6.531, 0.77], [-3.079, 7.619, 0.77], [-1.539, 2.177, 0.77], [0.0, 3.265, 0.77], [-3.079, 4.354, 2.309], [-1.539, 5.442, 2.309], [-6.157, 4.354, 2.309], [-4.618, 5.442, 2.309], [0.0, 4.354, 2.309], [-1.539, 1.088, 2.309], [-1.539, 6.531, 3.848], [-3.079, 3.265, 3.848], [-4.618, 6.531, 3.848], [-3.079, 7.619, 3.848], [-1.539, 2.177, 3.848], [0.0, 3.265, 3.848], [-3.078, 4.358, 5.389], [-1.535, 5.442, 5.408], [-6.159, 4.354, 5.379], [-4.623, 5.438, 5.377], [0.003, 4.362, 5.39], [-1.536, 1.091, 5.38], [-3.087, 7.59, 6.9], [1.536, 2.173, 6.918], [-3.058, 3.256, 6.92], [-1.539, 6.526, 6.972], [-1.527, 2.18, 6.925], [-0.004, 3.27, 6.934], [1.581, 5.411, 8.392], [-4.639, 5.398, 8.373], [-6.144, 4.333, 8.417], [0.078, 4.344, 8.464], [-3.194, 4.265, 8.489], [-1.576, 5.754, 9.258], [-4.622, 6.074, 10.283], [-1.541, 1.663, 10.336], [-3.048, 7.963, 10.651], [-3.233, 3.473, 10.698], [0.066, 3.744, 10.728], [-3.283, 5.586, 12.478], [-0.023, 1.603, 12.501], [-0.05, 5.836, 12.643], [-1.549, 3.734, 12.697], [-1.754, 7.757, 12.821], [1.702, 3.693, 12.953], [-3.049, 3.461, 14.749], [-0.241, 3.619, 14.869], [-1.714, 1.289, 14.763], [-4.373, 6.406, 14.79], [-1.901, 5.922, 14.885], [-5.737, 4.349, 14.958], [-1.668, 3.885, 16.96], [-0.01, 5.831, 16.975], [-3.774, 5.174, 16.95], [-0.299, 1.764, 16.988], [1.698, 3.607, 16.985], [-1.99, 7.349, 17.007], [-3.088, 3.377, 19.133], [-0.312, 3.634, 19.098], [-1.697, 1.239, 19.146], [-4.441, 6.465, 19.041], [-1.98, 5.854, 19.083], [-5.687, 4.344, 19.064]]}}, {"contact_face": "(001)", "contact_strains_percent": [-3.8, -7.0], "area_angstrom2": 40.2, "formula": "C42Ga18Pd36Si45", "electron_barrier_eV": 0.64, "hole_barrier_eV": 1.58, "interface_energy_J_per_m2": 1.93, "k_mesh": [6, 4, 1], "largest_force_eV_per_angstrom": 0.08, "relaxation_settled": true, "thickest_mixed_layer_angstrom": 0.0, "contact_atoms": 54, "contact_atoms_over_3.6_angstrom_from_the_semiconductors": 41, "structure_from_the_learned_potential": {"lattice_angstrom": [[3.079, 4.354, 0.0], [-6.157, 4.354, 0.0], [-0.749, -2.056, 42.651]], "species": ["Ga", "Ga", "Pd", "Pd", "Ga", "Pd", "Pd", "Ga", "Pd", "Pd", "Si", "Si", "Si", "C", "C", "Si", "Si", "C", "C", "Si", "Si", "C", "C", "C", "Si", "Si", "C", "C", "C", "Si", "Si", "Si", "Si", "C", "Si", "C", "Si", "C", "Si", "C", "Si", "C", "Si", "C", "Si", "C", "Si", "C", "Si", "C", "Si", "C", "Si", "C", "Si", "C", "Si", "C", "Si", "C", "Si", "C", "Si", "C", "Si", "C", "Si", "C", "Si", "C", "Si", "C", "Si", "C", "Si", "C", "Si", "C", "Si", "C", "Si", "C", "Si", "C", "Si", "C", "C", "Si", "C", "Si", "C", "Si", "Si", "C", "C", "Si", "Si", "Pd", "Ga", "Ga", "Pd", "Pd", "Pd", "Pd", "Pd", "Ga", "Ga", "Pd", "Pd", "Pd", "Pd", "Ga", "Ga", "Pd", "Pd", "Pd", "Pd", "Ga", "Ga", "Pd", "Pd", "Pd", "Pd", "Ga", "Ga", "Pd", "Pd", "Pd", "Pd", "Ga", "Ga", "Pd", "Pd", "Pd", "Pd", "Ga", "Ga", "Pd", "Pd", "Pd", "Pd"], "cartesian_positions_angstrom": [[0.598, 1.507, -15.594], [-2.333, 3.601, -15.296], [2.032, 3.574, -15.132], [-0.919, 5.635, -14.773], [-4.849, 3.581, -14.265], [-1.361, 1.653, -13.886], [-3.479, 5.746, -13.485], [0.252, 3.954, -13.375], [-3.133, 3.331, -12.305], [-3.079, 8.262, -12.234], [-1.764, 6.238, -11.776], [-1.342, 2.033, -11.566], [-4.602, 6.442, -11.537], [0.085, 3.222, -11.499], [-1.562, 5.404, -10.07], [0.011, 4.348, -10.027], [-3.088, 4.292, -10.06], [-4.577, 5.446, -9.95], [-1.551, 1.096, -9.954], [0.008, 0.055, -9.948], [-1.545, 6.513, -8.513], [0.0, 3.275, -8.47], [-3.088, 3.245, -8.49], [-3.066, 7.617, -8.469], [1.548, 2.193, -8.444], [-1.539, 2.19, -8.446], [-1.544, 5.438, -6.956], [-4.615, 5.447, -6.921], [-1.535, 1.089, -6.922], [-3.085, 4.349, -6.942], [0.002, 4.357, -6.927], [0.006, 0.004, -6.919], [-1.54, 6.526, -5.397], [-3.08, 3.263, -5.398], [-4.617, 6.533, -5.38], [-3.076, 7.618, -5.391], [-1.538, 2.178, -5.383], [0.001, 3.268, -5.389], [-3.079, 4.354, -3.848], [-1.539, 5.442, -3.848], [-6.157, 4.354, -3.848], [-4.618, 5.442, -3.848], [0.0, 4.354, -3.848], [-1.539, 1.088, -3.848], [-1.539, 6.531, -2.309], [-3.079, 3.265, -2.309], [-4.618, 6.531, -2.309], [-3.079, 7.619, -2.309], [-1.539, 2.177, -2.309], [0.0, 3.265, -2.309], [-3.079, 4.354, -0.77], [-1.539, 5.442, -0.77], [-6.157, 4.354, -0.77], [-4.618, 5.442, -0.77], [0.0, 4.354, -0.77], [-1.539, 1.088, -0.77], [-1.539, 6.531, 0.77], [-3.079, 3.265, 0.77], [-4.618, 6.531, 0.77], [-3.079, 7.619, 0.77], [-1.539, 2.177, 0.77], [0.0, 3.265, 0.77], [-3.079, 4.354, 2.309], [-1.539, 5.442, 2.309], [-6.157, 4.354, 2.309], [-4.618, 5.442, 2.309], [0.0, 4.354, 2.309], [-1.539, 1.088, 2.309], [-1.539, 6.531, 3.848], [-3.079, 3.265, 3.848], [-4.618, 6.531, 3.848], [-3.079, 7.619, 3.848], [-1.539, 2.177, 3.848], [0.0, 3.265, 3.848], [-3.077, 4.357, 5.384], [-1.537, 5.445, 5.399], [-6.155, 4.352, 5.39], [-4.618, 5.444, 5.394], [-0.003, 4.35, 5.39], [-1.54, 1.08, 5.38], [-1.547, 2.17, 6.909], [-3.075, 3.272, 6.918], [1.535, 2.182, 6.937], [-0.009, 3.256, 6.929], [-1.528, 6.534, 6.948], [-3.074, 7.612, 6.942], [1.514, 5.415, 8.431], [-3.071, 4.364, 8.455], [-4.604, 5.439, 8.47], [-0.005, 0.011, 8.467], [-1.53, 5.439, 8.5], [-0.004, 4.325, 8.49], [-1.562, 2.178, 9.928], [-3.048, 3.274, 9.93], [-0.034, 3.194, 9.961], [-1.412, 6.48, 10.077], [1.413, 2.053, 10.09], [-3.087, 7.934, 10.665], [-3.114, 4.293, 11.66], [-0.097, 3.678, 11.968], [-1.522, 1.15, 12.013], [-1.279, 5.885, 12.398], [-4.973, 5.676, 12.407], [-3.379, 7.728, 13.247], [-2.074, 3.212, 13.629], [-4.381, 3.388, 14.503], [-0.991, 1.088, 14.564], [0.45, 3.204, 14.64], [-2.948, 5.507, 14.794], [-3.266, 7.991, 16.058], [-0.166, 5.833, 15.648], [-4.775, 5.942, 16.396], [-1.565, 3.852, 16.168], [-0.96, 1.676, 17.207], [-3.837, 3.743, 17.177], [0.619, 3.83, 17.652], [-2.334, 5.941, 17.685], [-3.201, 8.106, 18.66], [-0.095, 5.965, 18.69], [-4.787, 5.855, 18.99], [-1.707, 3.684, 19.069], [-1.198, 1.115, 20.114], [-4.295, 3.312, 20.115], [0.262, 3.182, 20.491], [-2.828, 5.381, 20.493], [-3.616, 7.538, 21.44], [-0.526, 5.331, 21.432], [-5.165, 5.366, 21.906], [-2.046, 3.145, 21.96], [-1.261, 0.992, 22.916], [-4.377, 3.204, 22.804], [0.385, 3.288, 23.283], [-2.773, 5.508, 23.211], [-3.154, 8.065, 24.407], [-0.166, 5.933, 24.294], [-4.719, 5.877, 24.811], [-1.719, 3.718, 24.626], [-0.95, 1.625, 25.81], [-3.887, 3.661, 26.068], [0.554, 3.816, 26.026], [-2.338, 5.833, 25.982]]}, "structure_relaxed_in_r2scan": {"lattice_angstrom": [[3.079, 4.354, 0.0], [-6.157, 4.354, 0.0], [-0.703, -2.051, 42.744]], "species": ["Ga", "Ga", "Pd", "Pd", "Ga", "Pd", "Pd", "Ga", "Pd", "Pd", "Si", "Si", "Si", "C", "C", "Si", "Si", "C", "C", "Si", "Si", "C", "C", "C", "Si", "Si", "C", "C", "C", "Si", "Si", "Si", "Si", "C", "Si", "C", "Si", "C", "Si", "C", "Si", "C", "Si", "C", "Si", "C", "Si", "C", "Si", "C", "Si", "C", "Si", "C", "Si", "C", "Si", "C", "Si", "C", "Si", "C", "Si", "C", "Si", "C", "Si", "C", "Si", "C", "Si", "C", "Si", "C", "Si", "C", "Si", "C", "Si", "C", "Si", "C", "Si", "C", "Si", "C", "C", "Si", "C", "Si", "C", "Si", "Si", "C", "C", "Si", "Si", "Pd", "Ga", "Ga", "Pd", "Pd", "Pd", "Pd", "Pd", "Ga", "Ga", "Pd", "Pd", "Pd", "Pd", "Ga", "Ga", "Pd", "Pd", "Pd", "Pd", "Ga", "Ga", "Pd", "Pd", "Pd", "Pd", "Ga", "Ga", "Pd", "Pd", "Pd", "Pd", "Ga", "Ga", "Pd", "Pd", "Pd", "Pd", "Ga", "Ga", "Pd", "Pd", "Pd", "Pd"], "cartesian_positions_angstrom": [[0.572, 1.477, -15.734], [-2.361, 3.591, -15.214], [1.967, 3.542, -15.186], [-0.937, 5.602, -14.608], [-4.919, 3.578, -14.281], [-1.249, 1.627, -13.871], [-3.581, 5.732, -13.484], [0.354, 3.982, -13.294], [-3.137, 3.314, -12.334], [-3.08, 8.185, -12.22], [-1.738, 6.176, -11.818], [-1.365, 2.051, -11.545], [-4.602, 6.479, -11.501], [0.068, 3.224, -11.457], [-1.556, 5.412, -10.076], [0.013, 4.358, -9.998], [-3.079, 4.291, -10.076], [-4.569, 5.442, -9.948], [-1.547, 1.099, -9.947], [0.009, 0.048, -9.961], [-1.54, 6.521, -8.515], [0.003, 3.273, -8.452], [-3.083, 3.254, -8.492], [-3.062, 7.623, -8.463], [1.555, 2.193, -8.439], [-1.541, 2.194, -8.442], [-1.54, 5.44, -6.954], [-4.614, 5.449, -6.915], [-1.534, 1.09, -6.916], [-3.082, 4.355, -6.949], [0.003, 4.359, -6.924], [0.009, 0.008, -6.921], [-1.539, 6.529, -5.4], [-3.078, 3.266, -5.399], [-4.616, 6.534, -5.381], [-3.076, 7.619, -5.387], [-1.537, 2.18, -5.384], [0.001, 3.269, -5.384], [-3.079, 4.354, -3.848], [-1.539, 5.442, -3.848], [-6.157, 4.354, -3.848], [-4.618, 5.442, -3.848], [0.0, 4.354, -3.848], [-1.539, 1.088, -3.848], [-1.539, 6.531, -2.309], [-3.079, 3.265, -2.309], [-4.618, 6.531, -2.309], [-3.079, 7.619, -2.309], [-1.539, 2.177, -2.309], [0.0, 3.265, -2.309], [-3.079, 4.354, -0.77], [-1.539, 5.442, -0.77], [-6.157, 4.354, -0.77], [-4.618, 5.442, -0.77], [0.0, 4.354, -0.77], [-1.539, 1.088, -0.77], [-1.539, 6.531, 0.77], [-3.079, 3.265, 0.77], [-4.618, 6.531, 0.77], [-3.079, 7.619, 0.77], [-1.539, 2.177, 0.77], [0.0, 3.265, 0.77], [-3.079, 4.354, 2.309], [-1.539, 5.442, 2.309], [-6.157, 4.354, 2.309], [-4.618, 5.442, 2.309], [0.0, 4.354, 2.309], [-1.539, 1.088, 2.309], [-1.539, 6.531, 3.848], [-3.079, 3.265, 3.848], [-4.618, 6.531, 3.848], [-3.079, 7.619, 3.848], [-1.539, 2.177, 3.848], [0.0, 3.265, 3.848], [-3.078, 4.357, 5.381], [-1.537, 5.443, 5.394], [-6.154, 4.352, 5.392], [-4.618, 5.443, 5.389], [-0.002, 4.348, 5.389], [-1.54, 1.079, 5.381], [-1.545, 2.172, 6.911], [-3.073, 3.268, 6.902], [1.539, 2.181, 6.932], [-0.007, 3.253, 6.92], [-1.53, 6.536, 6.941], [-3.074, 7.612, 6.933], [1.512, 5.408, 8.435], [-3.071, 4.362, 8.433], [-4.603, 5.432, 8.458], [-0.001, 0.002, 8.463], [-1.529, 5.435, 8.49], [-0.006, 4.322, 8.476], [-1.564, 2.171, 9.936], [-3.055, 3.276, 9.912], [-0.034, 3.179, 9.936], [-1.425, 6.485, 10.058], [1.411, 2.034, 10.082], [-3.095, 7.919, 10.66], [-3.119, 4.315, 11.625], [-0.105, 3.686, 11.922], [-1.54, 1.146, 12.016], [-1.292, 5.897, 12.387], [-4.974, 5.683, 12.394], [-3.391, 7.761, 13.252], [-2.064, 3.237, 13.598], [-4.378, 3.39, 14.465], [-1.001, 1.101, 14.574], [0.452, 3.193, 14.643], [-2.961, 5.522, 14.785], [-3.254, 8.003, 16.045], [-0.174, 5.843, 15.618], [-4.762, 5.959, 16.414], [-1.569, 3.873, 16.141], [-0.959, 1.713, 17.195], [-3.819, 3.752, 17.168], [0.622, 3.866, 17.626], [-2.311, 5.952, 17.669], [-3.173, 8.143, 18.629], [-0.083, 5.988, 18.696], [-4.764, 5.885, 19.001], [-1.701, 3.701, 19.092], [-1.188, 1.116, 20.102], [-4.302, 3.321, 20.116], [0.237, 3.161, 20.514], [-2.845, 5.348, 20.537], [-3.634, 7.522, 21.435], [-0.524, 5.328, 21.431], [-5.186, 5.35, 21.928], [-2.042, 3.149, 22.025], [-1.29, 0.957, 22.916], [-4.403, 3.172, 22.794], [0.413, 3.259, 23.35], [-2.812, 5.527, 23.273], [-3.121, 8.111, 24.438], [-0.173, 5.934, 24.295], [-4.698, 5.91, 24.93], [-1.712, 3.727, 24.636], [-0.999, 1.667, 25.903], [-3.811, 3.612, 26.165], [0.499, 3.858, 26.133], [-2.293, 5.807, 26.062]]}}], "notes_on_the_results": {"notes": ["the search could add or remove atoms at the chemical potentials given, as if from a reservoir, and the interface energy includes what that gained; had the two crystals been their only source, with pure elements left over, the same cells would give 2.16 J/m², or less if those elements reacted in turn"]}, "run_times": ["structure search with the learned potential PET-MAD, 2 runs (113 to 141 atoms): 787 to 871 s each on 16 vCPUs (AMD EPYC).", "r²SCAN relaxation in our DFT code, 2 runs (113 to 141 atoms): 79 to 538 s each on 16 vCPUs (AMD EPYC).", "r²SCAN single point in our DFT code (113 atoms): 566 s on 16 vCPUs (Intel Xeon).", "r²SCAN single point in our DFT code (141 atoms): 346 s on 16 vCPUs (AMD EPYC)."]}